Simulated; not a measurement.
{"material": "amorphous Bi₅₆Si₃₉Zr₅ oxide", "family": "optical oxide films and glasses", "design": {"base": "Bi", "second": "Zr", "second_percent": 5, "third": "Si", "third_percent": 39, "fourth": null, "fourth_percent": 0}, "nominal_atomic_percent": {"Bi": 20.59, "O": 63.24, "Si": 14.34, "Zr": 1.84}, "method": "One cell of this glass, which learned potentials quenched from the melt and DFT then relaxed. One cell's values scatter about the glass's. Springs kept the hot anions from pairing. So fast a quench leaves more disorder than a real glass has, and the composition may really crystallise or unmix. VASP then calculated the cells in r²SCAN+rVV10 at one k-point, without spin. A cell counts as relaxed if no force is over 0.15 eV/Å. A learned potential proposes how the ions follow a strain or a field, and directions in which it slides are pinned. That can leave one cell's modulus a fifth too high. The moduli are Voigt's averages, an upper bound. Neighbours are counted within 1.32 times the cation's usual distance to its three nearest anions, and their means are over the cations. The mean bond length averages each kind of bond's median. The formation energy is from the elements' crystals and molecules, whose runs had their own cutoff and k-meshes, with no correction. The electrons' responses are plain r²SCAN's. ε∞ and the Born charges are from our DFT code, by perturbation theory on a 3×3×3 mesh, and the ions' part of κ from its r²SCAN+rVV10 forces at one k-point. For the charges and the ions' part, our DFT code first relaxed each cell's atoms and volume again, in r²SCAN+rVV10. ε∞, the other values and any relaxed structure shown are of the cells as VASP had relaxed them. The spectrum is VASP's, of independent electrons on a 2×2×2 mesh, with the empty bands raised by HSE06's shift. Tauc's line is fitted where α is 30,000 to 200,000 per cm, and no gap is given where it ends well below the cells' lowest transitions. The index is at 633 nm, from our DFT code's ε∞, with that spectrum's dispersion.", "check_against_measurements": {"summary": "Against measurements on dense films and bulk glasses of oxides and oxynitrides, this method's mean error, and its root-mean-square error in a change, were: density 1% low and 5% (45 cases); Young's modulus 18% low and 21% (29 cases); index 1% high and 3% (34 cases); dielectric constant κ 3% low and 37% (76 cases); Tauc gap 13% low and 23% (31 cases, and 1 with no value). Over amorphous materials of all sorts, they were 1% high and 2% for 50 bond lengths, and 1% high and 13% for 53 coordination numbers. No formation energy or thermal conductivity was compared. Those cases had ε∞, the Born charges and the forces from VASP, so the index and κ with our DFT code's haven't been compared with measurements.", "properties": {"density": {"bar": "met", "least_change_taken_as_resolved": "12%"}, "Young's modulus": {"bar": "missed, with an error in a change of 21% (23% among films), against a bar of 11% and 64% for predicting no change", "least_change_taken_as_resolved": "26%"}, "refractive index": {"bar": "missed, with an error in a change of 4.1% among films, against a bar of 3.5% and 19% for predicting no change", "least_change_taken_as_resolved": "7%"}, "dielectric constant κ": {"bar": "missed, with an error in a change of 37% (45% among films), against a bar of 15% and 90% for predicting no change", "least_change_taken_as_resolved": "57%"}, "Tauc gap": {"bar": "missed, with an error in a change of 23%, against a bar of 9% and 39% for predicting no change", "least_change_taken_as_resolved": "26%"}, "mean bond length": {"bar": "missed, with an error in a change of 2.7% among films, against a bar of 2% and 22% for predicting no change", "least_change_taken_as_resolved": "4%"}, "mean coordination number": {"bar": "missed, with an error in a change of 13% (15% among films), against a bar of 10% and 69% for predicting no change", "least_change_taken_as_resolved": "17%"}}}, "atoms_in_the_cell": {"Bi": 20, "O": 62, "Si": 14, "Zr": 2}, "density_g_per_cm3": 6.202, "youngs_modulus_gpa": 54.973, "mean_coordination": 4.694, "mean_bond_length_angstrom": 2.057, "formation_energy_ev_per_atom": -2.184, "static_dielectric_constant": 16.74, "refractive_index": 2.023, "tauc_gap_ev": 3.783, "bulk_modulus_gpa": 36.327, "shear_modulus_gpa": 22.028, "electronic_dielectric_constant": 3.903, "hse06_gap_between_levels_at_gamma_ev": 4.168, "failures": [], "structure_from_the_learned_potential": {"cubic_cell_side_angstrom": 11.701, "positions_angstrom": {"Bi": [[5.735, 0.326, 10.913], [10.482, 7.17, 7.351], [3.016, 10.9, 2.191], [2.173, 7.261, 2.914], [8.896, 1.37, 1.882], [10.49, 9.269, 1.844], [7.922, 5.549, 8.755], [9.392, 9.939, 5.239], [8.912, 9.097, 10.316], [0.254, 10.456, 8.293], [2.976, 3.683, 9.027], [4.762, 3.985, 5.755], [10.193, 4.095, 11.677], [9.059, 2.778, 5.183], [0.99, 4.806, 4.942], [0.586, 1.339, 4.213], [10.96, 2.935, 8.223], [3.398, 2.9, 2.093], [7.809, 7.027, 1.191], [3.788, 0.423, 7.212]], "O": [[11.197, 9.213, 10.173], [1.14, 6.382, 6.396], [6.267, 7.315, 2.894], [2.564, 5.079, 10.531], [11.488, 10.53, 4.61], [9.852, 7.818, 0.46], [2.352, 11.001, 4.195], [8.692, 7.288, 6.127], [8.295, 10.697, 8.843], [8.27, 11.169, 3.244], [11.598, 6.078, 3.457], [1.343, 7.348, 10.898], [0.742, 9.228, 0.911], [1.042, 0.454, 2.072], [1.657, 8.706, 5.373], [8.113, 1.576, 8.066], [5.014, 3.332, 3.417], [3.95, 7.413, 10.964], [5.697, 5.484, 10.726], [10.472, 9.393, 7.066], [10.264, 1.837, 3.647], [6.243, 8.652, 4.946], [6.98, 11.66, 1.013], [3.978, 5.118, 7.722], [5.787, 10.028, 2.69], [6.649, 7.947, 10.99], [10.446, 0.495, 8.253], [9.837, 4.64, 4.574], [2.706, 6.141, 1.212], [8.916, 6.821, 3.35], [8.762, 11.604, 6.268], [9.709, 4.76, 7.944], [6.816, 3.432, 9.254], [8.418, 5.193, 10.802], [1.042, 0.492, 11.141], [1.145, 3.855, 8.136], [8.508, 2.844, 0.128], [6.384, 2.967, 6.666], [2.651, 0.44, 9.043], [2.739, 5.651, 4.108], [1.817, 2.988, 3.524], [11.031, 2.586, 6.179], [5.775, 6.223, 6.339], [2.014, 9.891, 10.401], [6.837, 4.856, 4.326], [3.653, 11.684, 11.479], [1.166, 8.423, 7.963], [11.07, 2.082, 0.778], [5.481, 1.216, 8.535], [7.636, 2.654, 3.207], [3.518, 7.618, 6.921], [8.048, 9.244, 1.534], [1.54, 11.142, 6.553], [10.518, 11.244, 0.839], [9.738, 4.873, 1.857], [3.909, 0.975, 2.599], [5.385, 7.219, 8.767], [3.422, 2.364, 6.697], [9.147, 7.435, 9.037], [5.532, 2.252, 11.545], [6.558, 4.507, 1.601], [3.894, 8.511, 3.375]], "Si": [[5.488, 8.62, 3.5], [6.647, 2.287, 8.122], [1.908, 7.76, 6.714], [10.03, 5.606, 3.288], [7.252, 10.525, 2.156], [1.31, 10.28, 5.19], [2.654, 6.468, 11.325], [8.904, 0.141, 7.899], [4.656, 6.606, 7.458], [0.853, 8.875, 11.027], [2.373, 11.481, 10.501], [5.428, 7.047, 10.411], [0.065, 0.63, 0.756], [6.546, 3.856, 3.07]], "Zr": [[7.233, 6.836, 4.865], [6.734, 3.858, 11.361]]}}, "structure_relaxed_by_dft": {"cubic_cell_side_angstrom": 11.545, "positions_angstrom": {"Bi": [[5.709, 0.285, 10.63], [10.414, 7.123, 7.465], [3.086, 10.657, 2.108], [2.151, 7.112, 2.987], [8.818, 1.36, 1.779], [10.401, 9.097, 1.869], [7.735, 5.576, 8.592], [9.17, 9.787, 5.204], [8.722, 9.086, 10.298], [0.237, 10.377, 8.246], [2.983, 3.549, 8.872], [4.619, 4.05, 5.555], [10.117, 4.102, 11.448], [8.921, 2.629, 5.122], [0.937, 4.627, 4.96], [0.656, 1.292, 4.06], [10.727, 2.879, 8.2], [3.361, 2.805, 1.916], [7.735, 6.868, 1.183], [3.696, 0.436, 6.944]], "O": [[11.076, 9.037, 10.044], [1.018, 6.269, 6.374], [6.177, 7.173, 2.89], [2.723, 4.897, 10.485], [11.252, 10.395, 4.515], [9.766, 7.643, 0.459], [2.277, 10.798, 4.079], [8.688, 7.185, 6.078], [7.881, 10.625, 8.796], [8.162, 11.075, 3.214], [11.51, 5.934, 3.412], [1.337, 7.115, 10.77], [0.83, 9.033, 0.93], [1.099, 0.435, 1.964], [1.515, 8.545, 5.28], [7.97, 1.66, 7.996], [4.907, 3.337, 3.304], [3.908, 7.35, 10.98], [5.741, 5.55, 10.576], [10.295, 9.33, 7.04], [10.165, 1.808, 3.544], [6.338, 8.615, 4.87], [6.964, 11.467, 0.898], [3.907, 5.099, 7.64], [5.71, 9.894, 2.602], [6.558, 8.049, 10.882], [10.172, 0.428, 8.354], [9.741, 4.538, 4.56], [2.685, 5.931, 1.305], [8.855, 6.727, 3.299], [8.561, 11.492, 6.238], [9.565, 4.739, 7.864], [6.561, 3.499, 9.043], [8.333, 5.183, 10.639], [1.04, 0.434, 10.883], [1.075, 3.823, 8.15], [8.428, 2.799, 11.513], [6.246, 2.923, 6.445], [2.682, 0.362, 8.851], [2.756, 5.56, 4.27], [1.762, 3.018, 3.338], [10.874, 2.461, 6.163], [5.734, 6.211, 6.286], [2.061, 9.667, 10.245], [6.76, 4.783, 4.275], [3.643, 11.5, 11.318], [1.147, 8.324, 7.894], [10.958, 2.056, 0.676], [5.339, 1.229, 8.344], [7.522, 2.58, 3.132], [3.448, 7.55, 6.756], [8.014, 9.092, 1.578], [1.495, 11.012, 6.435], [10.398, 11.049, 0.795], [9.597, 4.74, 1.839], [3.914, 0.926, 2.59], [5.239, 7.282, 8.681], [3.247, 2.415, 6.52], [8.843, 7.477, 8.959], [5.461, 2.211, 11.351], [6.512, 4.481, 1.545], [3.865, 8.426, 3.47]], "Si": [[5.463, 8.515, 3.486], [6.481, 2.327, 7.928], [1.835, 7.639, 6.626], [9.937, 5.478, 3.255], [7.19, 10.395, 2.106], [1.221, 10.127, 5.092], [2.671, 6.292, 11.266], [8.646, 0.156, 7.876], [4.577, 6.578, 7.378], [0.888, 8.667, 10.88], [2.398, 11.262, 10.307], [5.366, 7.097, 10.318], [0.094, 0.596, 0.67], [6.465, 3.803, 3.003]], "Zr": [[7.219, 6.739, 4.838], [6.658, 3.816, 11.152]]}}, "run_times": ["r²SCAN response to a field in our DFT code, 8 runs (98 to 103 atoms): 30 to 41 s each on one H100.", "r²SCAN+rVV10 relaxation in our DFT code, 4 runs (98 to 103 atoms): 70 to 148 s each on 8 vCPUs (AMD EPYC, Intel Xeon).", "r²SCAN+rVV10 force constants in our DFT code, along moves proposed by the learned potential PET-MAD-S 1.6, 4 runs (98 to 103 atoms): 176 to 426 s each on 8 vCPUs (AMD EPYC, Intel Xeon)."]}